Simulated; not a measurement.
{"formula": "Fe3Rh4Si", "space_group": "I4/mmm", "property": "magnetic moments under pressure", "method": {"name": "r²SCAN, from cells of slightly less and more volume with the shape and atoms relaxed, at 0 K", "program": "dft", "known_error": "In our tests of r²SCAN on three strongly magnetic metals, the net moment's fall with pressure was within 12% of the measured one in two of them, but three times too small in YFe₂, and in 29 crystals whose d ln m/d ln V was 1 or more, another meta-GGA found no magnetic order in half, and typically differed by a factor of two in the rest."}, "notes": ["The remaining notes are on the crystal's structure and ground state.", "r²SCAN puts the magnetic metals Cr, Fe and Co too low in energy beside many of their compounds, so one that has been made can seem unstable, most of all where that element is among its competing phases.", "r²SCAN can give a metal moments that are too large, or that the real one lacks, and can choose the wrong order."], "caution": "The crystal's structure or ground state is in some doubt; see the notes after the results.", "values": {"log_moment_slope_with_log_volume": 0.32, "hydrostatic_bulk_modulus_GPa": 220}, "structure": {"cell": {"a": 4.077, "c": 12.659}, "sites": [["Fe", "2a", 0, 0, 0], ["Fe", "4e", 0, 0, 0.2504], ["Rh", "8g", 0, 0.5, 0.1173], ["Si", "2b", 0, 0, 0.5]], "relaxed_in": "r²SCAN", "starting_structure": "a calculated one from the Alexandria database"}, "ground_state": {"method": "r²SCAN", "program": "dft", "energy_above_hull_meV_per_atom": 19, "magnetic_order": "ferromagnetic"}, "notes_on_the_results": {"notes": ["With 2% less and more volume (steps of 0.02 in ln V), and the shape and atoms relaxed, in the same magnetic order, the pressure changes by +4.59 and −4.19 GPa, which is a bulk modulus of 220 GPa. Each 1% of volume changes a by 0.29% and c by 0.42%.", "The integral of the spin density's size, which is 1.69 μB per atom, changes by −0.65% when squeezed and by +0.63% when stretched, so d ln m/d ln V is 0.32. The net moment changes by −0.051 and +0.047 μB per formula unit.", "The remaining notes are on the crystal's structure and ground state.", "The ground state leaves out spin–orbit coupling, which is strong on Rh, and can change or remove the moments, and with them the order and any gap."]}, "run_times": {"this_property": ["r²SCAN relaxation in a fixed cell, 7 runs (8 atoms, 864 k-points, spin-polarised): from 12 s (1 step) to 22 s (3 steps) on 16 vCPUs (AMD EPYC), summing to 1.7 min."]}}